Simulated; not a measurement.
{"formula": "Mo2SeS3", "space_group": "P3m1", "property": "Bader charges", "method": {"name": "r²SCAN+rVV10, with Bader's analysis of the density", "program": "our DFT code", "known_error": "In our tests on over 100 crystals, our DFT code's and VASP's mean charges of an element differed by 0.01 e in the median, and by about 0.3 e at most, in perchlorates, where our DFT code's match a calculation with all the electrons."}, "notes": ["Sites are numbered by element in the order of the structure's list, and are given only where an element's atoms differ by 0.05 e or more.", "A Bader charge is not an oxidation state: in a salt it's usually smaller, and in an alloy it also counts how the atoms share the space.", "Our own script averages the atoms' charges, and gives any maximum of the density on a bond between two like atoms of a non-metal or metalloid to those atoms."], "caution": "The crystal's structure or ground state is in some doubt; see the notes after the results.", "structure": {"cell": {"a": 3.205, "c": 12.596}, "sites": [["Mo", "1a", 0, 0, 0], ["Mo", "1b", "1/3", "2/3", 0.4899], ["Se", "1a", 0, 0, 0.6252], ["S", "1a", 0, 0, 0.3682], ["S", "1b", "1/3", "2/3", 0.1228], ["S", "1b", "1/3", "2/3", 0.8773]], "relaxed_in": "r²SCAN+rVV10", "starting_structure": "a calculated one from the Materials Project"}, "values": {"mean_charges_e": {"Mo": 1.25, "Se": -0.49, "S": -0.67}, "charges_of_unlike_sites_e": {"Mo1": 1.32, "Mo2": 1.17}, "mean_basin_volumes_Å3": {"Mo": 12.7, "Se": 22.9, "S": 21.2}}, "ground_state": {"method": "r²SCAN+rVV10", "program": "our DFT code", "energy_above_hull_meV_per_atom": 7, "magnetic_order": "none"}, "notes_on_the_results": {"notes": ["The remaining notes are on the crystal's structure and ground state.", "An estimate puts this formula's other structure higher. It rests on a stored DFT result in our DFT code's r²SCAN, shifted by a fit to the scale of our DFT code's r²SCAN+rVV10. Only the shift depends on a structure that a learned potential relaxed.", "At its size, the gap in r²SCAN+rVV10 is typically 20 to 40% too narrow, by our tests, and can be under half the real one."]}, "run_times": {"this_property": ["Our DFT code, r²SCAN+rVV10 single point with Bader charges (6 atoms, 432 k-points): 17 s on 4 vCPUs (Intel Xeon)."]}}